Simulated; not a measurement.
{"formula": "Y5AlTe4", "space_group": "I4/m", "property": "orbital make-up of the electronic states", "method": {"name": "r²SCAN+rVV10, with Löwdin's projections of the states", "program": "our DFT code", "known_error": "In our tests on 61 crystals, our DFT code and VASP agreed within 0.05 eV on a centre and 1 point on a share nine times in ten, but another choice of orbitals often changes a share by 10 to 60% of itself, and typically moves a centre by 0.1 eV, or by 0.3 for an early metal's d and 0.7 for a metal's p."}, "notes": ["Our DFT code projects the states on free atoms' orbitals, made orthogonal by Löwdin's method, and our own script averages over energy, so counts and shares are approximate.", "A shell's centre is the mean energy of the middle 80% of its filled states, over all its element's atoms, and its marks are the means around their 10% and 90% points. Its count includes its share of the bonds, so a formally empty shell has one too.", "Energies are from the Fermi level, and states are counted down to −17 eV. A shell may have gaps between its marks, so its centre is a mean and needn't be a level. Weight in a distant band can pull a mark far out, and the centre too.", "Densities of states are of both spins, and are converged to about 5%, except beside narrow peaks and in dips. Those at the Fermi level are averaged over about 0.1 eV, so beside a steep edge they take in its tail.", "The rest of the states lies in shells that aren't named, such as most elements' outer s, or in no orbital, as between the atoms. Most metals' empty p shells aren't projected on, so their neighbours' counts and shares take in part of that weight.", "The d shell of Y is wide enough to take in part of the neighbours' states, so its weight in the filled states and at the Fermi level can be too high.", "These states are calculated without spin–orbit coupling, which would split Te 5p."], "values": {"filled_shells": {"Y 4d": {"electrons_per_atom": 2.1, "centre_eV": -2.95, "lower_mark_eV": null, "upper_mark_eV": -0.5}, "Al 3p": {"electrons_per_atom": 2.6, "centre_eV": -1.29, "lower_mark_eV": -3.5, "upper_mark_eV": -0.7}, "Te 5s": {"electrons_per_atom": 1.6, "centre_eV": -12.67, "lower_mark_eV": -13.0, "upper_mark_eV": -12.3}, "Te 5p": {"electrons_per_atom": 4.5, "centre_eV": -4.33, "lower_mark_eV": -5.6, "upper_mark_eV": -3.3}}, "states_at_the_fermi_level_per_eV_per_atom": 0.36, "mean_states_per_eV_per_atom_in_ranges_from_the_fermi_level": {"−1.5 to 0 eV": 0.53, "−0.3 to 0 eV": 0.3, "0 to 0.3 eV": 0.45, "0 to 1.5 eV": 0.66}, "shares_at_the_fermi_level_percent": {"Y 4d": 80, "Te 5p": 7, "Al 3p": 6, "the rest": 6}, "states_at_the_fermi_level_per_eV_per_atom_of_its_element": {"Y 4d": 0.58, "Al 3p": 0.21, "Te 5s": 0.004, "Te 5p": 0.064}}, "structure": {"cell": {"a": 9.716, "c": 6.112}, "sites": [["Y", "2a", 0, 0, 0], ["Y", "8h", 0.2172, 0.4039, 0], ["Al", "2b", 0, 0, 0.5], ["Te", "8h", 0.0941, 0.696, 0]], "relaxed_in": "r²SCAN+rVV10", "starting_structure": "a calculated one from the Alexandria database"}, "ground_state": {"method": "r²SCAN+rVV10", "program": "our DFT code", "energy_above_hull_meV_per_atom": 13, "magnetic_order": "none"}, "notes_on_the_results": {"notes": ["Part of Y 4d lies far down, among the s bands, which pull its lower mark down to −8.0 eV, so that isn't given as a value.", "Within 1.5 eV of the Fermi level the density of states, per eV and atom and averaged over about 0.1 eV, is highest (1.12) at −1.20 eV. It stays above half of that from −1.48 to −0.98 eV. Within 1.5 eV of the Fermi level it is lowest (0.21) at −0.55 eV."]}, "run_times": {"this_property": ["Our DFT code, r²SCAN+rVV10 single point with density of states (10 atoms, 7×7×7 k-mesh, 13×13×13 k-mesh for the density of states): 49 s on 16 vCPUs (AMD EPYC)."]}}